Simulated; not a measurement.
{"title": "A matched pair for the selective deposition of Ru: Ru(tmm)(CO)₃, with iPrOH as the inhibitor, on Ru(0001) and on SiOCH", "precursor": "Ru(tmm)(CO)₃ [tricarbonyl(trimethylenemethane)ruthenium]", "inhibitor": "iPrOH [isopropanol]", "co-reactant": "H₂ [hydrogen]", "series": ["Selective deposition: Ru(tmm)(CO)₃ [tricarbonyl(trimethylenemethane)ruthenium], after each inhibitor, on two surfaces. The first is bare Ru(0001), and the second is methylated amorphous SiO₂ (a model of SiOCH), with 2.8 Si–CH₃ and 1.4 OH per nm²"], "method": "Plane-wave PAW DFT, on periodic slabs. Learned potentials quenched any glass and proposed the poses and paths, and r²SCAN+rVV10 refined the lowest, so it gives the structures, bond lengths and charges. The other functionals' energies are single points on those structures, with hybrids only where the slab has a gap. A lower pose or path may exist, and only a few sorts of first reaction were searched. On a layer those were up to three sorts at what is left of the surface, and one attack on the inhibitor.", "known_errors": "Such calculations failed our test of whether they predict a measured selectivity. A kinetic rule, which we fixed beforehand, turned their energies into a call of growth on one surface, on the other, or with no selectivity. It was right for 22 of 50 published cases (44%), where always saying “no selectivity” is right for 25. Of the 25 selective cases it got 6 and had 3 backwards, and it called 9 of the other 25 selective. Where all the functionals agreed it was right for 19 of 38. On 24 further cases it got 11, as does that same guess. This tests the slabs, the energies and that rule together, and says nothing of any one energy's accuracy. The simpler comparisons of rates that are given here weren't tested themselves, and neither they nor the methods' agreement should be read as a forecast of whether or where a film grows. Each surface is one small, ideal patch, which is taken to stay as it is. A rate is that of the most reactive site that was found, however scarce, so a face with few such sites can seem as reactive as one with many. Steps, grain boundaries, dirt, later reactions, the precursor's decomposition in the gas and the growth of nuclei are left out, so a ratio of first steps' rates isn't a film's selectivity. This method's transition states missed our check against measurements: r²SCAN+rVV10 put 18 of 19, mostly of small molecules on silicon and metals, lower against the gas than experiments do, and was off by 0.38 eV on average (76% of their mean size, or 3.7 decades in a rate at 250 °C), and rev-vdW-DF2 by 0.30 eV (59%). A second check judged r²SCAN+rVV10's mean errors by pass marks that we fixed beforehand. Its measurements are mostly of small molecules, and its desorptions mostly of weakly bound ones, near 200 K. The 55 free-energy barriers to desorption from metals were 22% off, mostly too high, which passes, but is no better than guessing one value for all (rev-vdW-DF2 was 30% off, mostly too low, and misses). Without Au and Ag r²SCAN+rVV10's error is 32%, which would miss. The 31 on bare oxides and graphite were 18% off, which passes (rev-vdW-DF2 was 29% off, and misses). The 20 prefactors of desorption were 1.5 decades off, mostly too high, which only just passes, but is no better than guessing one value for all. The 16 free-energy barriers to a first reaction on metals were 26% off, mostly too low, which misses (rev-vdW-DF2 was 26% off, mostly too low, and misses). The 14 free-energy barriers to a layer's decomposition on metals were 51% off, mostly too high, which misses, and is no better than guessing one value for all (rev-vdW-DF2 was 50% off, and misses). The worst was four times too high, in a perfect layer that left its fragments no free site, and 3 more layers gave no value. The 10 chances that a precursor reacts at a collision were 4.2 decades off, too high in 8, which misses, and is no better than guessing one value for all (rev-vdW-DF2 was 4.0 decades off, too high in 8, and misses). About half of those references are our estimates from the dose that saturates a face, whereas the calculation is for its best site. The 12 chances that H₂ or CH₄ reacts at a collision with a metal were 1.6 decades off, too high in 12, which passes (rev-vdW-DF2 was 1.0 decades off, too high in 10, and passes). The 43 full layers' densities were 27% off, which misses. On metals the outcome was right for 42 of 43 molecules that react on heating, and 18 of 27 that leave whole, which misses. Another 5 of its slowest cases hadn't ended. No rate was checked for a precursor of Mo, Ru or Hf, on a native oxide, or for any precursor on a layer. The SiOCH slab may not be in its lowest form. ", "definitions": "Energies are electronic ones, in eV, with no zero-point term. A binding energy, a top and a reaction energy count from the surface and the molecule apart, and are negative where they lie lower. A reaction's top is its highest saddle, or what stands in for one, and its products may lie higher still. Its barrier is that top above the whole molecule's bound state, as it's given. No barrier was searched between that state and the gas or a path's start, so the desorption barrier is taken as the binding's size. A reaction's values are those of the site where its path was followed, and its product may lie lower at another. A table of the fastest reaction's rates takes each method's own fastest at each temperature. But on a layer each reaction's way in from the gas was followed too, and gives the top where it's the harder step. A layer's loss counts from the intact layer, with any co-reactant apart. It's that of one of the better-held molecules, so a weaker one may go sooner, and the last ones later. A method that has no value for it is given r²SCAN+rVV10's in the fates. Those and the uptakes are a freshly dosed layer's, before any co-reactant. A star marks what is bound to the surface, and ·H a molecule or ligand that has taken up a hydrogen.", "rates": {"about": "Rates are by transition-state theory, from each named method's energies on r²SCAN+rVV10's structures, with a value for each temperature. The spread is the range of the methods' logarithms. rev-vdW-DF2 and optB88-vdW are close kin, so their agreement shows little. Gases are ideal, with their translation, rigid rotation, symmetry number and spin. Calculated vibrations are r²SCAN+rVV10's harmonic ones, of the whole molecule and of the surface's light atoms that it engages. A small imaginary one counts as real, and any under 50 cm⁻¹ is raised to that. Estimated vibrations come from a rule of ours, which turns a gas's rigid motions into soft vibrations and is fitted to calculated ones, so their prefactors are only typical ones. On 919 calculated states, most of them outside that fit, it misses the free energy's thermal part by 12% on average (about 13-fold in a rate at 280 °C), and by far more with bulky ligands, so it's shifted to match a like calculated state where there is one. For a bulky precursor that is bonded or reacting on an insulator's layer, that shift instead comes from fits of ours to how tightly its structure is held, made on about 4,000 calculated states. With each face left out in turn, they miss those states' thermal part by 5% on average (about threefold in a rate at 250 °C). They're less sure in the most crowded states, and at a top that is no saddle. On a conductor's layer the same fits are used, and are less sure, since they were made on insulators. They're corrected there by half of their mean miss on the clean face, for that precursor or else for others. Every site is taken to cover 0.2 nm², to match the calculated one, to ignore its neighbours and to trap each molecule that strikes it while it's empty. Desorption follows from that by detailed balance. “At once” marks a constant over kT/h, about 10¹³ s⁻¹, where this theory fails and no spread is given. A reaction's rate is how fast an unreacted site is converted for good, if that were its only reaction. A product can fall back until its by-product leaves, or until a further step uses it up, which is assumed to take a second. Only the time that a site spends unreacted is counted, so a rate can exceed that step's. A layer's group that leaves as a molecule counts as lost only once it's in the gas. An H atom that splits off an arriving molecule on a metal is assumed not to return. The rate includes the wait for a molecule, so it can't exceed the collisions, and methods that all reach that limit may still differ on the barrier. Tunnelling, other conformers and a weakly bound molecule's free gliding are left out, so the spread isn't the whole error. These are single steps on an ideal face, and not rates of growth.", "celsius": [150, 250, 350], "pressures_Pa": {"precursor": 10, "inhibitor": 100, "co-reactant": 100}}, "surfaces": {"Ru(0001)": {"is": "bare Ru(0001)", "work_function_eV": {"r²SCAN+rVV10": 5.15}}, "SiOCH": {"is": "methylated amorphous SiO₂ (a model of SiOCH), with 2.8 Si–CH₃ and 1.4 OH per nm²", "note": "This is one patch of 1.5 nm² of one glass, whose sites differ from each other and from other patches'. It has strained small rings, and hollows about 5 Å deep. Its methyls are all on top, where a real low-k film also has them inside, and often pores.", "slab's_band_edges_from_the_vacuum_eV": {"r²SCAN+rVV10": {"highest_filled": -7.73, "lowest_empty": -1.43}, "HSE06-D3(BJ)": {"highest_filled": -8.57, "lowest_empty": -1.24}}}}, "precursor_on_the_clean_surfaces": {"Ru(0001)": {"cell": "1.01 nm², 64 atoms before the gas, 3×3 k-points and 540 eV", "doubts": ["Some of these results are doubtful; see the notes after them."], "whole_molecule": {"held_by": "10 bonds between its C and the face's Ru, 3 bonds between its Ru and the face's Ru and 1 bond between its O and the face's Ru", "shortest_distances_Å": {"its C to the face's Ru": 2.0, "its Ru to the face's Ru": 2.66, "its O to the face's Ru": 2.19}, "its_most_stretched_bond": "Ru–C, by 61%", "bader_charge_of_the_bound_molecule_e": -1.39, "binding_energy_eV": {"r²SCAN+rVV10": -4.17, "rev-vdW-DF2": -3.54, "optB88-vdW": -3.2, "spread": "0.97 eV (23%)"}, "vibrations": "calculated", "desorption": {"log10_prefactor_per_second_at_250_C": 18.9, "log10_rate_constant_per_second": {"r²SCAN+rVV10": [-32.3, -22.5, -15.8], "rev-vdW-DF2": [-24.7, -16.3, -10.7], "optB88-vdW": [-20.7, -13.1, -8.0], "spread": [11.6, 9.4, 7.8]}}}, "fastest_reaction_by_r²SCAN+rVV10_at_250_C": {"equation": "Ru(tmm)(CO)₃ → C₇H₅O₃Ru* + H*, by C–H scission", "doubts": ["Its top is the highest structure on the lowest way through all that DFT's search calculated, and may be no true saddle.", "Some of these results are doubtful; see the notes after them."], "sort": "scission of one of its C–H bonds", "lengths_at_its_top_Å": {"C–H, parting": 1.57}, "bader_charge_of_the_gas's_atoms_at_its_end_e": -1.74, "barrier_eV": {"r²SCAN+rVV10": 0.26, "rev-vdW-DF2": 0.26, "optB88-vdW": 0.31, "spread": "0.05 eV (19%)"}, "top_eV": {"r²SCAN+rVV10": -3.91, "rev-vdW-DF2": -3.27, "optB88-vdW": -2.89, "spread": "1.02 eV (26%)"}, "reaction_energy_eV": {"r²SCAN+rVV10": -4.55, "rev-vdW-DF2": -3.88, "optB88-vdW": -3.49, "spread": "1.06 eV (23%)"}, "vibrations": "calculated", "log10_prefactor_per_second_at_250_C": 13.1, "notes_on_the_results": {"doubts": ["An approximate top stands in for its transition state, so its rate is rough."]}}, "log10_rate_of_the_fastest_reaction_per_site_per_second": {"r²SCAN+rVV10": [4.2, 4.2, 4.1], "rev-vdW-DF2": [4.2, 4.2, 4.1], "optB88-vdW": [4.2, 4.2, 4.1], "spread": [0.0, 0.0, 0.0]}, "other_reactions": [{"equation": "Ru(tmm)(CO)₃ → Ru(tmm)(CO)₂* + CO*", "doubts": ["Some of these results are doubtful; see the notes after them."], "r²SCAN+rVV10": {"reaction_energy_eV": -4.26}, "notes_on_the_results": {"doubts": ["At 250 °C its product mostly falls back.", "Its top has no imaginary vibration among the atoms that were moved, so it's very flat, or needs more of the face to move.", "Its reaction energy is that of a lower form of the product, to which no way was calculated."]}}], "notes_on_the_results": {"doubts": ["The bound molecule has a bond far longer than in the gas (Ru–C, by 61%), so it's only loosely called whole. Its binding, and the barriers that count from it, are those of a molecule that has already opened or partly come apart."]}}, "SiOCH": {"cell": "1.45 nm², 109 atoms before the gas, 1×1 k-points and 540 eV", "whole_molecule": {"held_by": "1 hydrogen bond between its O and the face's H", "shortest_distances_Å": {"its O to the face's H": 2.1}, "bader_charge_of_the_bound_molecule_e": 0.0, "binding_energy_eV": {"r²SCAN+rVV10": -0.62, "rev-vdW-DF2": -0.55, "optB88-vdW": -0.78, "HSE06-D3(BJ)": -0.7, "ωB97M-V": -0.64, "spread": "0.23 eV (37%)"}, "vibrations": "calculated", "desorption": {"log10_prefactor_per_second_at_250_C": 17.4, "log10_rate_constant_per_second": {"r²SCAN+rVV10": [11.4, 12.6, "at once"], "rev-vdW-DF2": [12.3, "at once", "at once"], "optB88-vdW": [9.5, 11.0, 12.0], "HSE06-D3(BJ)": [10.5, 11.8, 12.7], "ωB97M-V": [11.2, 12.4, "at once"], "spread": [2.8, null, null]}}}, "fastest_reaction_by_r²SCAN+rVV10_at_250_C": {"equation": "O–H* + Ru(tmm)(CO)₃ → O–Ru(CO)₃(tmm·H)*", "doubts": ["Some of these results are doubtful; see the notes after them."], "sort": "addition of the face's O–H to its tmm ligand and its Ru", "lengths_at_its_top_Å": {"O–H, parting": 0.99, "H–C, forming": 1.87, "Ru–O, forming": 2.7}, "bader_charge_of_the_gas's_atoms_at_its_end_e": 0.73, "barrier_eV": {"r²SCAN+rVV10": 1.07, "rev-vdW-DF2": 1.01, "optB88-vdW": 1.0, "HSE06-D3(BJ)": 1.14, "ωB97M-V": 1.27, "spread": "0.27 eV (25%)"}, "top_eV": {"r²SCAN+rVV10": 0.46, "rev-vdW-DF2": 0.47, "optB88-vdW": 0.22, "HSE06-D3(BJ)": 0.44, "ωB97M-V": 0.63, "spread": "0.41 eV (89%)"}, "reaction_energy_eV": {"r²SCAN+rVV10": -0.94, "rev-vdW-DF2": -0.77, "optB88-vdW": -1.09, "HSE06-D3(BJ)": -0.95, "ωB97M-V": -1.05, "spread": "0.32 eV (34%)"}, "vibrations": "calculated", "log10_prefactor_per_second_at_250_C": 13.0, "notes_on_the_results": {"doubts": ["By r²SCAN+rVV10 at 250 °C its product mostly falls back, so its rate rests on the assumed further step, and would be higher if that is quicker.", "Its saddle is very loose, or another motion's.", "Its reaction energy is that of a lower form of the product, to which no way was calculated."]}}, "log10_rate_of_the_fastest_reaction_per_site_per_second": {"r²SCAN+rVV10": [-6.7, -6.1, -7.2], "rev-vdW-DF2": [-6.9, -7.6, -8.6], "optB88-vdW": [-4.0, -4.6, -6.1], "HSE06-D3(BJ)": [-6.5, -6.0, -7.2], "ωB97M-V": [-8.8, -7.3, -6.6], "spread": [4.8, 3.0, 2.5]}, "other_reactions": [{"equation": "Ru(tmm)(CO)₃ → Ru(tmm)(CO)₂* + CO", "r²SCAN+rVV10": {"reaction_energy_with_the_by_product_in_the_gas_eV": 1.17}}]}}, "inhibitor_on_the_clean_surfaces": {"Ru(0001)": {"cell": "1.01 nm², 64 atoms before the gas, 3×3 k-points and 540 eV", "whole_molecule": {"held_by": "1 bond between its O and the face's Ru", "shortest_distances_Å": {"its O to the face's Ru": 2.24}, "bader_charge_of_the_bound_molecule_e": 0.02, "binding_energy_eV": {"r²SCAN+rVV10": -1.09, "rev-vdW-DF2": -0.89, "optB88-vdW": -0.94, "spread": "0.20 eV (18%)"}, "vibrations": "calculated", "desorption": {"log10_prefactor_per_second_at_250_C": 16.6, "log10_rate_constant_per_second": {"r²SCAN+rVV10": [4.5, 6.8, 8.4], "rev-vdW-DF2": [6.9, 8.8, 10.0], "optB88-vdW": [6.3, 8.3, 9.6], "spread": [2.4, 2.0, 1.6]}}}, "fastest_reaction_by_r²SCAN+rVV10_at_250_C": {"equation": "iPrOH → OiPr* + H*, by O–H scission", "sort": "scission of its O–H bond", "lengths_at_its_top_Å": {"O–H, parting": 1.42}, "bader_charge_of_the_gas's_atoms_at_its_end_e": -0.78, "barrier_eV": {"r²SCAN+rVV10": 0.75, "rev-vdW-DF2": 0.7, "optB88-vdW": 0.76, "spread": "0.06 eV (8%)"}, "top_eV": {"r²SCAN+rVV10": -0.34, "rev-vdW-DF2": -0.19, "optB88-vdW": -0.18, "spread": "0.16 eV (47%)"}, "vibrations": "calculated and estimated", "log10_prefactor_per_second_at_250_C": 12.7}, "log10_rate_of_the_fastest_reaction_per_site_per_second": {"r²SCAN+rVV10": [5.5, 5.4, 5.2], "rev-vdW-DF2": [5.3, 4.8, 4.3], "optB88-vdW": [5.2, 4.7, 4.2], "spread": [0.3, 0.7, 1.0]}, "other_reactions": [{"equation": "iPrOH → C₃H₇O* + H*, by C–H scission", "doubts": ["Some of these results are doubtful; see the notes after them."], "notes_on_the_results": {"doubts": ["Its reaction energy is that of a lower form of the product, to which no way was calculated."]}}]}, "SiOCH": {"cell": "1.45 nm², 109 atoms before the gas, 1×1 k-points and 540 eV", "whole_molecule": {"held_by": "1 hydrogen bond between its O and the face's H and 1 hydrogen bond between its H and the face's O", "shortest_distances_Å": {"its O to the face's H": 1.7, "its H to the face's O": 2.22}, "bader_charge_of_the_bound_molecule_e": 0.03, "binding_energy_eV": {"r²SCAN+rVV10": -0.84, "rev-vdW-DF2": -0.79, "optB88-vdW": -0.96, "HSE06-D3(BJ)": -0.85, "ωB97M-V": -0.86, "spread": "0.17 eV (20%)"}, "vibrations": "calculated", "desorption": {"log10_prefactor_per_second_at_250_C": 17.0, "log10_rate_constant_per_second": {"r²SCAN+rVV10": [8.3, 10.0, 11.1], "rev-vdW-DF2": [8.9, 10.5, 11.5], "optB88-vdW": [6.9, 8.8, 10.1], "HSE06-D3(BJ)": [8.2, 9.9, 11.0], "ωB97M-V": [8.1, 9.9, 11.0], "spread": [2.0, 1.7, 1.4]}}}, "fastest_reaction_by_r²SCAN+rVV10_at_250_C": {"equation": "OH* + iPrOH → OiPr* + H₂O", "sort": "condensation of its O–H with the face's O–H group", "lengths_at_its_top_Å": {"O–H, parting": 1.13, "Si–O, parting": 1.87, "H–O, forming": 1.31, "Si–O, forming": 1.79}, "barrier_eV": {"r²SCAN+rVV10": 1.34, "rev-vdW-DF2": 1.33, "optB88-vdW": 1.35, "HSE06-D3(BJ)": 1.42, "ωB97M-V": 1.4, "spread": "0.09 eV (7%)"}, "top_eV": {"r²SCAN+rVV10": 0.49, "rev-vdW-DF2": 0.54, "optB88-vdW": 0.39, "HSE06-D3(BJ)": 0.58, "ωB97M-V": 0.55, "spread": "0.19 eV (39%)"}, "reaction_energy_with_the_by_product_in_the_gas_eV": {"r²SCAN+rVV10": -0.27, "rev-vdW-DF2": -0.27, "optB88-vdW": -0.39, "HSE06-D3(BJ)": -0.32, "ωB97M-V": -0.33, "spread": "0.12 eV (44%)"}, "desorption_barrier_of_the_by_product_eV": {"r²SCAN+rVV10": 0.29, "rev-vdW-DF2": 0.24, "optB88-vdW": 0.3, "HSE06-D3(BJ)": 0.25, "ωB97M-V": 0.27, "spread": "0.06 eV (21%)"}, "vibrations": "calculated", "log10_prefactor_per_second_at_250_C": 11.5}, "log10_rate_of_the_fastest_reaction_per_site_per_second": {"r²SCAN+rVV10": [-6.2, -5.1, -4.3], "rev-vdW-DF2": [-6.8, -5.5, -4.7], "optB88-vdW": [-5.1, -4.1, -3.5], "HSE06-D3(BJ)": [-7.2, -5.9, -5.0], "ωB97M-V": [-6.9, -5.6, -4.7], "spread": [2.1, 1.8, 1.5]}, "other_reactions": [{"equation": "iPrOH → OiPr* + H*, by O–H scission, opening one of the face's Si–O bonds", "notes_on_the_results": {"doubts": ["At 250 °C its product mostly falls back."]}}]}}, "inhibitor_layers": {"Ru(0001)": {"form": "a layer of C₃H₇O from iPrOH, held by O–Ru bonds (iPrOH → C₃H₇O* + ½ H₂)", "molecules_in_the_cell": 6, "molecules_per_nm2": 3.8, "height_Å": 4.6, "bonds_to_the_face": {"O–Ru": {"for_each_molecule": 3.0, "mean_Å": 2.17}}, "share_of_the_face_hidden_from_above": 0.88, "widest_opening_from_above_Å": 2.4, "widest_opening_with_one_missing_Å": 3.6, "energy_of_adding_the_first_eV": {"r²SCAN+rVV10": -1.24, "rev-vdW-DF2": -1.09, "optB88-vdW": -1.18, "spread": "0.15 eV (12%)"}, "loss_by_heat": {"equation": "C₃H₇O* → C₃H₆O + H*", "doubts": ["Some of these results are doubtful; see the notes after them."], "top_eV": {"r²SCAN+rVV10": 0.93, "rev-vdW-DF2": 0.89, "optB88-vdW": 0.92, "spread": "0.04 eV (4%)"}, "reaction_energy_with_the_by_product_in_the_gas_eV": {"r²SCAN+rVV10": 1.16, "rev-vdW-DF2": 0.92, "optB88-vdW": 1.09, "spread": "0.24 eV (21%)"}, "vibrations": "calculated", "log10_rate_per_molecule_per_second": {"r²SCAN+rVV10": [4.2, 5.9, 7.1], "rev-vdW-DF2": [4.6, 6.3, 7.4], "optB88-vdW": [4.2, 5.9, 7.1], "spread": [0.4, 0.4, 0.3]}, "notes_on_the_results": {"doubts": ["A stretch of its way has no located saddle, and a higher one may lie there.", "The layer is crowded, in that its weakest molecule gains 0.4 eV less than a lone one in r²SCAN+rVV10. Any one molecule's loss can relieve that, so a fast loss may only thin the layer."]}}}, "SiOCH": {"form": "a layer of C₃H₇O from iPrOH, held by O–Si bonds, in place of some of the face's OH (iPrOH + OH* → C₃H₇O* + H₂O)", "doubts": ["Some of these results are doubtful; see the notes after them."], "molecules_in_the_cell": 1, "molecules_per_nm2": 0.7, "height_Å": 2.1, "bonds_to_the_face": {"O–Si": {"for_each_molecule": 1.0, "mean_Å": 1.61}}, "share_of_the_face_hidden_from_above": 0.17, "widest_opening_from_above_Å": 10.9, "face's_protons_left_in_the_cell": {"O–H": 1}, "energy_of_adding_the_first_eV": {"r²SCAN+rVV10": -0.27, "rev-vdW-DF2": -0.27, "optB88-vdW": -0.39, "HSE06-D3(BJ)": -0.32, "ωB97M-V": -0.33, "spread": "0.12 eV (44%)"}, "notes_on_the_results": {"doubts": ["By r²SCAN+rVV10 this form wouldn't be taken up in 100 s at 100 Pa and then stay for a second, between 100 and 300 °C, so the layer may not form.", "The layer that we call full hides 17% of the face, not counting the face's own groups, and has an opening 10.9 Å wide. Molecules in another form might fill that."]}}}, "precursor_on_a_full_layer": {"Ru(0001)": {"note": "These take the layer as given, though r²SCAN+rVV10 doesn't show it to stay at 150 or 250 or 350 °C.", "cell": "1.57 nm², with 166 atoms in the slab and its layer, 2×2 k-points and a cutoff of 540 eV", "not_searched": ["No attack on the inhibitor was searched, since none of the usual sorts suits it and this precursor."], "whole_molecule": {"held_by": "no bond or hydrogen bond, going by distances", "shortest_distances_Å": {"its O to an inhibitor's H": 2.6}, "height_of_its_Ru_above_the_undisturbed_layer's_highest_heavy_atom_Å": 2.8, "bader_charge_of_the_bound_molecule_e": -0.03, "binding_energy_eV": {"r²SCAN+rVV10": -0.49, "rev-vdW-DF2": -0.36, "optB88-vdW": -0.59, "spread": "0.23 eV (47%)"}, "vibrations": "estimated", "desorption": {"log10_rate_constant_per_second": {"r²SCAN+rVV10": ["at once", "at once", "at once"], "rev-vdW-DF2": ["at once", "at once", "at once"], "optB88-vdW": [11.8, 12.9, "at once"]}}}, "fastest_reaction_by_r²SCAN+rVV10_at_250_C": {"equation": "Ru(tmm)(CO)₃ → C₇H₅O₃Ru* + H*, by C–H scission", "doubts": ["Some of these results are doubtful; see the notes after them."], "sort": "scission of one of its C–H bonds", "lengths_at_its_top_Å": {"C–H, parting": 1.51}, "barrier_eV": {"r²SCAN+rVV10": 0.75, "rev-vdW-DF2": 1.08, "optB88-vdW": 1.29, "spread": "0.54 eV (72%)"}, "top_eV": {"r²SCAN+rVV10": 0.26, "rev-vdW-DF2": 0.72, "optB88-vdW": 0.7, "spread": "0.46 eV (177%)"}, "reaction_energy_eV": {"r²SCAN+rVV10": -0.55, "rev-vdW-DF2": -0.01, "optB88-vdW": -0.03, "spread": "0.54 eV (98%)"}, "vibrations": "estimated", "log10_prefactor_per_second_at_250_C": 11.7, "notes_on_the_results": {"doubts": ["By r²SCAN+rVV10 at 250 °C its H could return within a second, so its rate holds only if that H is carried off."]}}, "log10_rate_of_the_fastest_reaction_per_site_per_second": {"r²SCAN+rVV10": [-3.2, -3.0, -2.8], "rev-vdW-DF2": [-8.7, -7.4, -6.5], "optB88-vdW": [-8.4, -7.2, -6.3], "spread": [5.5, 4.4, 3.7]}}, "SiOCH": "It wasn't calculated, since this layer isn't shown to stay at any of these temperatures, by any of the methods."}, "precursor_on_a_layer_with_one_molecule_missing": {"Ru(0001)": {"note": "These take the layer as given, though r²SCAN+rVV10 doesn't show it to stay at 150 or 250 or 350 °C.", "cell": "1.57 nm², with 155 atoms in the slab and its layer, 2×2 k-points and a cutoff of 540 eV", "doubts": ["Some of these results are doubtful; see the notes after them."], "not_searched": ["No further reaction was searched, since in the learned potential the precursor reacts freely with the face itself."], "whole_molecule": {"held_by": "bonding of its C to the face's Ru, bonding of its Ru to the face's Ru and bonding of its O to the face's Ru", "shortest_distances_Å": {"its C to the face's Ru": 1.92}, "height_of_its_Ru_above_the_undisturbed_layer's_highest_heavy_atom_Å": -1.4, "bader_charge_of_the_bound_molecule_e": -1.28, "binding_energy_eV": {"r²SCAN+rVV10": -3.17, "rev-vdW-DF2": -2.53, "optB88-vdW": -2.49, "spread": "0.68 eV (21%)"}, "vibrations": "estimated", "desorption": {"log10_prefactor_per_second_at_250_C": 19.5, "log10_rate_constant_per_second": {"r²SCAN+rVV10": [-18.1, -10.9, -6.0], "rev-vdW-DF2": [-10.5, -4.7, -0.9], "optB88-vdW": [-9.9, -4.3, -0.5], "spread": [8.2, 6.6, 5.5]}}}, "fastest_reaction_by_r²SCAN+rVV10_at_250_C": {"equation": "Ru(tmm)(CO)₃ → Ru(tmm)(CO)₂* + CO*", "doubts": ["Some of these results are doubtful; see the notes after them."], "sort": "scission of its Ru–CO bond", "lengths_at_its_top_Å": {"Ru–C, parting": 3.41}, "barrier_eV": {"r²SCAN+rVV10": 0.26, "rev-vdW-DF2": 0.21, "optB88-vdW": 0.21, "spread": "0.05 eV (19%)"}, "top_eV": {"r²SCAN+rVV10": -2.91, "rev-vdW-DF2": -2.33, "optB88-vdW": -2.27, "spread": "0.64 eV (22%)"}, "reaction_energy_eV": {"r²SCAN+rVV10": -3.23, "rev-vdW-DF2": -2.58, "optB88-vdW": -2.55, "spread": "0.68 eV (21%)"}, "vibrations": "estimated", "log10_prefactor_per_second_at_250_C": 12.8, "notes_on_the_results": {"doubts": ["By r²SCAN+rVV10 at 250 °C its product mostly falls back, so its rate rests on the assumed further step, and would be higher if that is quicker, as when its parts move apart on the metal or one of them desorbs.", "Its saddle wasn't followed down to the reactants and the products.", "The search moved inhibitors by up to 2.6 Å across the face, and the energies include that. No barrier to those moves was calculated, so the layer may block more than this shows."]}}, "log10_rate_of_the_fastest_reaction_per_site_per_second": {"r²SCAN+rVV10": [1.2, 1.1, 1.0], "rev-vdW-DF2": [1.0, 0.9, 0.8], "optB88-vdW": [1.3, 1.1, 1.0], "spread": [0.3, 0.2, 0.2]}, "notes_on_the_results": {"doubts": ["The search moved inhibitors by up to 2.6 Å across the face, and the energies include that. No barrier to those moves was calculated, so the layer may block more than this shows."]}}, "SiOCH": "It wasn't calculated, since this layer isn't shown to stay at any of these temperatures, by any of the methods."}, "comparison": {"about": "These are calculated steps on ideal slabs, and no forecast of whether or where a film grows, even where the methods agree. A rule that we built on such steps called 22 of 50 published cases of selective deposition rightly (44%), where always saying “no selectivity” gets 25. What follows comes from the same states as the rates above. The precursor's uptake is how often an empty site gains it for at least a second. Where the bound molecule stays that long, every collision is assumed to count, less any that a calculated saddle before that state turns back. Otherwise it's the collisions times the chance of its likeliest reaction that leaves its central atom there. It has a range where a product can fall back or carry that atom off, or where the whole molecule, if it ignored its neighbours, would fill most sites but leaves within a second, as the further step that uses that state up takes a second or no time. Where r²SCAN+rVV10 has a by-product leave within that second, its calculated exit is the further step, and gives no range. By our own criterion the inhibitor stays where a lone molecule takes the layer's form within 100 s at 100 Pa, and then can't return to the gas within a second. A form that loses an H to a metal, or an acidic one to a bare metallic nitride's N or a metal's adsorbed O (whose hop to the metal is assumed), stays instead unless it's over 0.2 eV uphill in free energy, with that H adsorbed or gone as H₂ at 0.1 Pa, and always where we lack the H's energy. The layer is then taken to be complete, unless heat removes one of its molecules, or takes one over the top of a scission on a metal (other than a β hydrogen's), within a second, which may only thin it, and the precursor then has no rate. Nor has it where a form that wouldn't last crosses such a top, or loses one of two fragments other than H, sooner than it returns to the gas. Otherwise, where no form stays the surface is taken to be clean, though a few molecules may still break there, and where only another form does, whose layer wasn't calculated, the precursor has no rate. A layer is full by our own cut-off on what a further molecule gains, and a missing molecule's site is as it was before the inhibitor came. Further bonds, cross-links and reactions of a molecule's leftover ligands are left out, and only a few sorts of loss were searched. A form that has given off a by-product is assumed not to return, though on a hydroxylated oxide it might, by taking a neighbouring OH's proton.", "the_inhibitor's_fate": {"Ru(0001)": {"r²SCAN+rVV10": ["thins or decomposes", "thins or decomposes", "thins or decomposes"], "rev-vdW-DF2": ["thins or decomposes", "thins or decomposes", "thins or decomposes"], "optB88-vdW": ["thins or decomposes", "thins or decomposes", "thins or decomposes"]}, "SiOCH": {"r²SCAN+rVV10": ["reacts too slowly to stay", "reacts too slowly to stay", "reacts too slowly to stay"], "rev-vdW-DF2": ["reacts too slowly to stay", "reacts too slowly to stay", "reacts too slowly to stay"], "optB88-vdW": ["reacts too slowly to stay", "reacts too slowly to stay", "reacts too slowly to stay"], "HSE06-D3(BJ)": ["reacts too slowly to stay", "reacts too slowly to stay", "reacts too slowly to stay"], "ωB97M-V": ["reacts too slowly to stay", "reacts too slowly to stay", "reacts too slowly to stay"]}}, "log10_of_the_precursor's_uptake_on_Ru(0001)_over_that_on_SiOCH": {"without the inhibitor": {"r²SCAN+rVV10": [11.0, 10.3, "8.9 to 11.4"], "rev-vdW-DF2": [11.2, "9.9 to 11.8", "9.0 to 12.7"], "optB88-vdW": [8.2, "7.5 to 8.8", "7.0 to 10.2"], "spread": [3.0, 3.0, 2.5]}}, "at_250_C": {"the inhibitor": "By r²SCAN+rVV10, on Ru(0001) the inhibitor thins or decomposes, and on SiOCH it reacts too slowly to stay. On Ru(0001) heat removes a better-held molecule of the layer in very roughly 10^-6 s (C₃H₇O* → C₃H₆O + H*, +1.2 eV). What that leaves can differ from the calculated gap.", "without the inhibitor": "By r²SCAN+rVV10, on Ru(0001) the precursor binds by 4.2 eV and stays, and is assumed to be taken up at every collision, which is an upper limit, as any barrier on its way in is left out. On Ru(0001) its bound state already has a bond far longer than in the gas, and so is partly reacted. On SiOCH the precursor is taken up by reacting (O–H* + Ru(tmm)(CO)₃ → O–Ru(CO)₃(tmm·H)*), at about 10^-6 s⁻¹. On SiOCH that reaction may have an easier way than the one that is given, so the rate may be too low. Its calculated uptake is at least tenfold faster on Ru(0001) by all 3 methods."}}, "run_times": {"about": "Measured hours of all the calculations that this pair draws on, most of which other records share. A card is a GPU.", "programs": ["dft", "dft", "PET-MAD-S 1.6.0", "simple-dftd3 1.7"], "r²SCAN+rVV10": {"core_hours": 1549.31}, "rev-vdW-DF2": {"core_hours": 312.83}, "optB88-vdW": {"core_hours": 226.44}, "HSE06-D3(BJ)": {"core_hours": 5.73, "card_hours": 0.09}, "ωB97M-V": {"core_hours": 13.65, "card_hours": 0.17}, "searches, and other runs": {"core_hours": 661.14, "card_hours": 0.22}}}